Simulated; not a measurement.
{"formula": "Rb2NaLiTe2", "space_group": "Ibam", "property": "Bader charges", "method": {"name": "r²SCAN+rVV10, with Bader's analysis of the density", "program": "our DFT code", "known_error": "In our tests on over 100 crystals, our DFT code's and VASP's mean charges of an element differed by 0.01 e in the median, and by about 0.3 e at most, in perchlorates, where our DFT code's match a calculation with all the electrons."}, "notes": ["A Bader charge is not an oxidation state: in a salt it's usually smaller, and in an alloy it also counts how the atoms share the space.", "Our own script averages the atoms' charges, and gives any maximum of the density on a bond between two like atoms of a non-metal or metalloid to those atoms.", "The values leave out spin–orbit coupling.", "The remaining notes are on the crystal's structure and ground state.", "The gap in r²SCAN+rVV10 is typically 20 to 30% too narrow, by our tests.", "With spin–orbit coupling a gap in r²SCAN+rVV10 is usually too narrow, so it needn't be nearer the real one than the gap without."], "values": {"mean_charges_e": {"Rb": 0.76, "Na": 0.81, "Li": 0.88, "Te": -1.6}, "mean_basin_volumes_Å3": {"Rb": 31.7, "Na": 10.3, "Li": 4.3, "Te": 63.0}}, "structure": {"cell": {"a": 7.17, "b": 16.059, "c": 7.134}, "sites": [["Rb", "8j", 0.2463, 0.1697, 0], ["Na", "4a", 0, 0, 0.25], ["Li", "4b", 0.5, 0, 0.25], ["Te", "8j", 0.2314, 0.3997, 0]], "relaxed_in": "r²SCAN+rVV10", "starting_structure": "a calculated one from the Alexandria database"}, "ground_state": {"method": "r²SCAN+rVV10", "program": "our DFT code", "energy_above_hull_meV_per_atom": 8, "magnetic_order": "none"}, "run_times": {"this_property": ["Our DFT code, r²SCAN+rVV10 single point with Bader charges (12 atoms, 120 k-points): 18 s on 4 vCPUs (AMD EPYC)."]}}